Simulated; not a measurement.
{"formula": "ScNbPd2Sn2", "space_group": "Pmn2_1", "property": "phonon spectrum", "method": {"name": "harmonic phonons by finite displacements in r²SCAN", "program": "The DFT code for the forces and phonopy 4.13 for the interpolation, with our own scripts for the force constants and sums", "known_error": "In our tests of r²SCAN on insulators without moments, the highest optical frequency at Γ, without any longitudinal shift, was typically 1.3% from the measured one (91 crystals) and the entropy at 298 K 1.2% (62), with nine in ten within about 6 and 4%, but one soft polar mode was 30% too low."}, "notes": ["The force constants are from frozen waves at 8 distinct wavevectors, on a superlattice that is at least 8 Å across.", "The LO–TO splitting is from Born charges and ε∞ found by perturbation theory with r²SCAN.", "The optical frequencies at Γ are without the shift of the longitudinal modes.", "On a superlattice under 10 Å across the displacements may be off by 5% or more, since it has few of the long waves on which they rest.", "The sums over the modes are given whether or not the crystal survives to each temperature, and leave out anharmonicity and thermal expansion.", "An instability between the calculated wavevectors could be missed, as could a weak one to a uniform strain.", "The Debye temperature is that of a Debye spectrum with the same mean frequency, and can lie far from the usual one, which rests on the sound waves.", "The dispersion's lines are in the reciprocal axes of the conventional cell, and run from Γ up to the wave that doubles the primitive cell. A point with * is interpolated, which is least sure for the lowest branches, and can make a real mode imaginary. At ζ = 0 the longitudinal modes have their shift for that direction. On a superlattice under 10 Å across, a low mode with * can be off by half or more, as one was in our test of HfVGe.", "Wavevectors q are in the reciprocal axes of the conventional cell.", "The values leave out spin–orbit coupling.", "The remaining notes are on the crystal's structure and ground state.", "In an intermetallic compound, boride, carbide or silicide of a transition metal, the gap in r²SCAN can be too wide as well as too narrow."], "caution": "The crystal's structure or ground state is in some doubt; see the notes after the results.", "values": {"has_imaginary_modes": false, "highest_frequency_cm-1": 248, "optical_frequencies_at_gamma_cm-1": [82, 83, 90, 91, 104, 105, 117, 129, 132, 139, 146, 150, 154, 158, 163, 171, 177, 179, 183, 190, 191, 201, 202, 205, 210, 213, 220, 221, 222, 228, 230, 234, 246], "highest_longitudinal_frequency_at_gamma_cm-1": 247, "frequencies_at_zone_boundary_cm-1": {"q = (0, 1/2, 0)": [44, 45, 48, 54, 84, 94, 97, 108, 108, 108, 119, 119, 144, 146, 148, 153, 164, 166, 167, 177, 177, 183, 188, 190, 201, 204, 206, 212, 219, 223, 223, 228, 230, 231, 233, 248], "q = (0, 0, 1/2)": [69, 69, 69, 69, 87, 87, 88, 88, 117, 117, 134, 134, 150, 150, 156, 156, 159, 159, 174, 174, 175, 175, 187, 187, 203, 203, 209, 209, 217, 217, 224, 224, 226, 226, 238, 238], "q = (0, 1/2, 1/2)": [72, 72, 76, 76, 80, 80, 82, 82, 125, 125, 132, 132, 152, 152, 156, 156, 158, 158, 175, 175, 175, 175, 187, 187, 204, 204, 206, 206, 213, 213, 225, 225, 226, 226, 241, 241], "q = (1/2, 0, 0)": [84, 84, 90, 90, 103, 103, 105, 105, 115, 115, 128, 128, 146, 146, 151, 151, 156, 156, 163, 163, 178, 178, 184, 184, 203, 203, 208, 208, 217, 217, 227, 227, 233, 233, 246, 246], "q = (1/2, 0, 1/2)": [87, 87, 88, 88, 105, 105, 110, 110, 116, 116, 133, 133, 143, 143, 147, 147, 164, 164, 171, 171, 180, 180, 194, 194, 200, 200, 206, 206, 212, 212, 219, 219, 229, 229, 244, 244], "q = (1/2, 1/2, 0)": [92, 92, 94, 94, 98, 98, 100, 100, 122, 122, 127, 127, 140, 140, 152, 152, 161, 161, 163, 163, 173, 173, 180, 180, 204, 204, 210, 210, 219, 219, 223, 223, 234, 234, 246, 246], "q = (1/2, 1/2, 1/2)": [94, 94, 95, 95, 99, 99, 103, 103, 124, 124, 131, 131, 138, 138, 150, 150, 160, 160, 168, 168, 185, 185, 194, 194, 198, 198, 208, 208, 215, 215, 217, 217, 227, 227, 245, 245]}, "dispersion_cm-1": {"(ζ, 0, 0)": {"ζ = 0": [0, 0, 0, 82, 83, 90, 91, 104, 105, 117, 129, 132, 139, 146, 150, 154, 158, 163, 171, 177, 179, 184, 190, 191, 202, 205, 209, 210, 213, 220, 221, 228, 230, 234, 235, 246], "ζ = 1/4*": [44, 53, 89, 93, 96, 97, 98, 104, 107, 121, 124, 127, 140, 144, 149, 150, 157, 159, 168, 172, 176, 179, 186, 186, 204, 204, 209, 212, 215, 220, 225, 227, 231, 233, 242, 243], "ζ = 1/2": [84, 84, 90, 90, 103, 103, 105, 105, 115, 115, 128, 128, 146, 146, 151, 151, 156, 156, 163, 163, 178, 178, 184, 184, 203, 203, 208, 208, 217, 217, 227, 227, 233, 233, 246, 246]}, "(0, ζ, 0)": {"ζ = 0": [0, 0, 0, 82, 83, 90, 92, 104, 105, 117, 129, 132, 139, 146, 150, 154, 158, 163, 171, 179, 179, 183, 190, 191, 201, 202, 205, 210, 220, 221, 222, 228, 230, 232, 234, 247], "ζ = 1/4*": [23, 27, 47, 65, 73, 94, 103, 106, 107, 117, 120, 125, 142, 146, 149, 153, 161, 165, 168, 177, 179, 183, 188, 193, 201, 202, 205, 211, 219, 223, 223, 229, 229, 231, 233, 248], "ζ = 1/2": [44, 45, 48, 54, 84, 94, 97, 108, 108, 108, 119, 119, 144, 146, 148, 153, 164, 166, 167, 177, 177, 183, 188, 190, 201, 204, 206, 212, 219, 223, 223, 228, 230, 231, 233, 248]}, "(0, 0, ζ)": {"ζ = 0": [0, 0, 0, 82, 83, 91, 91, 104, 105, 117, 129, 132, 139, 146, 150, 154, 158, 163, 171, 177, 180, 183, 190, 191, 201, 205, 208, 210, 213, 221, 222, 227, 228, 230, 239, 246], "ζ = 1/4*": [37, 37, 62, 84, 86, 90, 90, 93, 95, 126, 132, 133, 145, 149, 154, 156, 158, 164, 167, 177, 178, 181, 188, 189, 202, 204, 208, 210, 214, 222, 223, 223, 227, 229, 238, 242], "ζ = 1/2": [69, 69, 69, 69, 87, 87, 88, 88, 117, 117, 134, 134, 150, 150, 156, 156, 159, 159, 174, 174, 175, 175, 187, 187, 203, 203, 209, 209, 217, 217, 224, 224, 226, 226, 238, 238]}}, "density_of_states": {"bin_width_cm-1": 20, "percent_of_modes": [0, 1, 2, 4, 11, 9, 8, 13, 13, 7, 16, 13, 4]}, "mean_frequency_cm-1": 161, "mean_frequency_by_element_cm-1": {"Sc": 209, "Nb": 174, "Pd": 153, "Sn": 139}, "debye_temperature_of_the_mean_frequency_K": 310, "widest_gap_cm-1": 0, "zero_point_energy_meV_per_atom": 30.0, "vibrational_free_energy_meV_per_atom": {"50 K": 30, "100 K": 26, "200 K": 7, "298 K": -22, "600 K": -156, "1000 K": -394}, "vibrational_entropy_J_per_K_mol_atoms": {"50 K": 2.9, "100 K": 10.8, "200 K": 24.4, "298 K": 33.5, "600 K": 50.5, "1000 K": 63.1}, "isochoric_heat_capacity_J_per_K_mol_atoms": {"50 K": 6.8, "100 K": 16.1, "200 K": 22.1, "298 K": 23.6, "600 K": 24.6, "1000 K": 24.8}, "isochoric_specific_heat_at_298_K_J_per_g_K": 0.241, "mean_on_site_force_constant_N_per_m": {"Sc": 121, "Nb": 177, "Pd": 163, "Sn": 151}, "rms_displacement_along_one_axis_at_298_K_Å": {"Sc": 0.076, "Nb": 0.066, "Pd": 0.071, "Sn": 0.072}, "rms_displacement_along_one_axis_at_0_K_Å": {"Sc": 0.044, "Nb": 0.034, "Pd": 0.035, "Sn": 0.034}, "rms_displacement_by_axis_at_298_K_Å": {"Sc": {"a": 0.075, "b": 0.077, "c": 0.075}, "Nb": {"a": 0.066, "b": 0.066, "c": 0.066}, "Pd": {"a": 0.071, "b": 0.072, "c": 0.071}, "Sn": {"a": 0.072, "b": 0.073, "c": 0.071}}}, "structure": {"cell": {"a": 4.429, "b": 8.897, "c": 6.283}, "sites": [["Sc", "2a", 0, 0.1219, 0], ["Nb", "2a", 0, 0.6265, 0.0069], ["Pd", "2a", 0, 0.3834, 0.2615], ["Pd", "2a", 0, 0.8659, 0.2456], ["Sn", "2a", 0, 0.1254, 0.4949], ["Sn", "2a", 0, 0.6259, 0.5109]], "relaxed_in": "r²SCAN", "starting_structure": "a calculated one from the Open Quantum Materials Database"}, "ground_state": {"method": "r²SCAN", "program": "dft", "energy_above_hull_meV_per_atom": 12, "magnetic_order": "none"}, "notes_on_the_results": {"notes": ["The zone's boundary is listed only where a wave doubles the cell. The softest mode there has 37% of its kinetic energy on Pd, 36% on Sn and 25% on Nb, and moves the atoms mostly along a.", "The spectrum has no gap wider than 6 cm⁻¹.", "The remaining notes are on the crystal's structure and ground state.", "The crystal lies 12 meV per atom above another structure of this formula, one from our own calculations in space group I-42d."]}, "run_times": {"this_property": ["r²SCAN single point (12 atoms, 256 k-points): 93 s on 4 vCPUs (Intel Xeon).", "r²SCAN single point, 96 runs: from 18 s (12 atoms, 256 k-points) to 5.5 min (24 atoms, 128 k-points) on 16 vCPUs, summing to 2.6 h.", "r²SCAN DFPT permittivity and Born charges with their ground state (12 atoms, 144 k-points, further k-points of its own for the field's response): 74 s on 16 vCPUs (Intel Xeon).", "phonopy, phonon spectrum and thermal properties from given force constants (12 atoms): 2 s on 4 vCPUs (AMD EPYC).", "phonopy, phonon density of states from given force constants (12 atoms): 2 s on 4 vCPUs (AMD EPYC).", "phonopy, phonon dispersion from given force constants (12 atoms): 1 s on 4 vCPUs (AMD EPYC).", "Together these used 43 vCPU-hours."]}}